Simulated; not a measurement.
{"formula": "Ti3TaNi12", "space_group": "P4/mmm", "property": "electric field gradients and quadrupole couplings", "method": {"name": "r²SCAN", "program": "our DFT code", "known_error": "In our tests on 74 crystals, 83 quadrupole couplings of various elements lay typically 10% from the measured ones, and within 25% four times in five, though small ones can be far off."}, "notes": ["The gradients are for atoms at rest. Vzz is the tensor's principal value of largest size. A coupling is the size of eQVzz/h, for the isotope's tabulated quadrupole moment Q (Stone, IAEA, INDC(NDS)-0833, 2021). A site's number counts its element's sites in the structure's order.", "Spin–orbit coupling is left out, which can move the gradients at and beside Ta. In our tests it moved some heavy elements' by next to nothing, and Bi's in Bi₂Se₃ by over half."], "caution": "Some of these results are doubtful; see the notes after them.", "values": {"sites": {"Ti1": {"Vzz_1e21_V_per_m2": -0.22, "asymmetry": 0.0, "Vzz_axis": "along c", "isotope": "49Ti", "quadrupole_coupling_size_MHz": 1.29, "highest_NQR_line_MHz": 0.277}, "Ti2": {"Vzz_1e21_V_per_m2": -0.04}, "Ta": {"Vzz_1e21_V_per_m2": 3.31, "asymmetry": 0.0, "isotope": "181Ta", "quadrupole_coupling_size_MHz": 254, "highest_NQR_line_MHz": 54.4}, "Ni1": {"Vzz_1e21_V_per_m2": -3.01, "asymmetry": 0.0, "isotope": "61Ni", "quadrupole_coupling_size_MHz": 11.8, "highest_NQR_line_MHz": 5.9}, "Ni2": {"Vzz_1e21_V_per_m2": -2.0, "asymmetry": 0.0, "isotope": "61Ni", "quadrupole_coupling_size_MHz": 7.84, "highest_NQR_line_MHz": 3.92}, "Ni3": {"Vzz_1e21_V_per_m2": -2.83, "asymmetry": 0.0, "isotope": "61Ni", "quadrupole_coupling_size_MHz": 11.1, "highest_NQR_line_MHz": 5.54}, "Ni4": {"Vzz_1e21_V_per_m2": -3.12, "asymmetry": 0.03, "isotope": "61Ni", "quadrupole_coupling_size_MHz": 12.2, "highest_NQR_line_MHz": 6.11}, "Ni5": {"Vzz_1e21_V_per_m2": -2.66, "asymmetry": 0.09, "isotope": "61Ni", "quadrupole_coupling_size_MHz": 10.4, "highest_NQR_line_MHz": 5.21}}}, "structure": {"cell": {"a": 3.593, "c": 14.356}, "sites": [["Ti", "1a", 0, 0, 0], ["Ti", "2g", 0, 0, 0.2458], ["Ta", "1b", 0, 0, 0.5], ["Ni", "1c", 0.5, 0.5, 0], ["Ni", "1d", 0.5, 0.5, 0.5], ["Ni", "2h", 0.5, 0.5, 0.2488], ["Ni", "4i", 0, 0.5, 0.1239], ["Ni", "4i", 0, 0.5, 0.3727]], "relaxed_in": "r²SCAN", "starting_structure": "a calculated one from the Alexandria database"}, "ground_state": {"method": "r²SCAN", "program": "our DFT code", "energy_above_hull_meV_per_atom": 56, "magnetic_order": "none"}, "notes_on_the_results": {"notes": ["The gradient at Ni1, Ni2, Ni3, Ni4 and Ni5 is less sure than the known error says. In our repeats of gradients over 0.3 × 10²¹ V/m² that passed our other checks, our DFT code's and VASP's sizes differed by over a quarter at 17 of 48 sites of Ni and 12 of 44 of Ir, against 4% of all others.", "At Ta, Ni1, Ni2, Ni3, Ni4 and Ni5, a coarser mesh of k-points may change the gradient by up to a quarter, or by 0.04 × 10²¹ V/m² where it is small.", "At Ti2 the asymmetry comes out as 0.00, with Vzz along c, and 49Ti's coupling and highest NQR line as 0.232 and 0.05 MHz. Only Vzz is given as a value, and it shows only that the gradient is near zero, since in a metal so small a one may be mostly the k-mesh's noise."]}, "run_times": {"this_property": ["Our DFT code, r²SCAN single point with electric field gradients (16 atoms, 972 k-points): 44 s on 16 vCPUs (Intel Xeon).", "Our DFT code, r²SCAN single point with electric field gradients (16 atoms, 484 k-points): 64 s on 4 vCPUs (Intel Xeon).", "Together these used 16 vCPU-minutes."]}}